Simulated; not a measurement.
{"formula": "NaCu(SO4)F", "space_group": "C2/c", "property": "surface energy and band edges", "of": {"face": "(1 0 0)", "termination": "O, with O at 0.22 Å and NaCuSF at 0.95 Å beneath it as cut"}, "method": {"name": "r²SCAN on a slab, with HSE06 for the band edges that are marked so", "program": "dft", "known_error": "Magnets with a gap are untested, and on ten faces of other crystals ionisation energies were on average 0.8 eV too low in r²SCAN and 0.4 eV off in HSE06, and up to 1.7 and 1.1 too low."}, "notes": ["The slab was started in the crystal's magnetic order, and no other was tried at the face.", "The moments are sizes, for each element's outermost atoms, however deep those lie. Each is within a sphere whose radius is about 0.4 of its atom's shortest bond, so a change in that bond at the face changes the value by that alone.", "The cut breaks 6.9 Cu–O (2.41 Å) and 6.9 Na–O (2.50 Å) bonds per nm², for the two new faces together.", "The slab's atoms weren't shaken in DFT, so any distortion that orders the orbitals at the face may have been missed. In our tests with a U on six faces whose ions have a choice of orbitals, shaking lowered two surface energies, by 12 and 23%.", "The slab is bare and stoichiometric. A learned potential (PET-OMat) chose its cut and starting positions, from which r²SCAN relaxed it, with its middle held. A reconstruction may have been missed.", "The remaining notes are on the crystal's structure and ground state.", "r²SCAN can choose the wrong magnetic order, or give one to a crystal that really has none."], "caution": "The crystal's structure or ground state is in some doubt; see the notes after the results.", "values": {"surface_energy_J_per_m2": 0.19, "ionisation_energy_eV": 7.29, "electron_affinity_eV": 5.64, "ionisation_energy_hse06_eV": 8.66, "electron_affinity_hse06_eV": 4.3, "gap_at_face_eV": 1.65, "tensile_surface_stress_averaged_over_directions_N_per_m": 0.4, "outer_atoms_move_out_from_slab_middle_A": {"O": -0.01}, "moment_within_spheres_of_topmost_atoms_μB": {"Cu": 0.71}, "their_moment_within_spheres_in_the_crystal_μB": {"Cu": 0.72}}, "structure": {"cell": {"a": 6.784, "b": 8.517, "c": 6.839, "beta": 109.41}, "sites": [["Na", "4e", 0, 0.3508, 0.25], ["Cu", "4a", 0, 0, 0], ["S", "4e", 0, 0.6985, 0.25], ["O", "8f", 0.1148, 0.1982, 0.6453], ["O", "8f", 0.1488, 0.4006, 0.9059], ["F", "4e", 0, 0.0926, 0.25]], "relaxed_in": "r²SCAN", "starting_structure": "a calculated one from the Materials Project", "slab": {"atoms": 96, "thickness_A": 19.2, "surface_cell": {"a": 6.84, "b": 8.52, "gamma": 90.0}}}, "ground_state": {"method": "r²SCAN", "program": "dft", "energy_above_hull_meV_per_atom": 0, "magnetic_order": "antiferromagnetic"}, "notes_on_the_results": {"notes": ["The remaining notes are on the crystal's structure and ground state.", "Without a U, the gap in r²SCAN of a compound with moments on an open d shell can be several times too narrow."]}, "run_times": {"this_property": ["The learned potential PET-OMat, first guess at the structure, which DFT may not use (16 atoms): 10 s on 4 vCPUs (AMD EPYC).", "The learned potential PET-OMat, screening and relaxations of candidate slabs, 4 runs: from 2.7 min (at most 96 atoms, 1 face) to 14 min (at most 96 atoms, 13 faces) on 16 vCPUs (AMD EPYC), summing to 26 min.", "r²SCAN relaxation in a fixed cell, 6 runs (spin-polarised, cell with vacuum): from 49 s (64 atoms, 6 k-points, 5 steps) to 2.8 min (80 atoms, 6 k-points, 10 steps) on 16 vCPUs (AMD EPYC), summing to 9.7 min.", "r²SCAN single point, 11 runs (spin-polarised): from 8 s (16 atoms, 60 k-points) to 78 s (112 atoms, 6 k-points, cell with vacuum) on 16 vCPUs (AMD EPYC), summing to 6.6 min.", "r²SCAN single point with band energies, 3 runs (spin-polarised, cell with vacuum): from 88 s (64 atoms, 12 k-points, bands at 29 k-points) to 2.8 min (112 atoms, 6 k-points, bands at 17 k-points) on 16 vCPUs (AMD EPYC), summing to 6.9 min.", "r²SCAN single point with band energies (16 atoms, 45 k-points, bands at 1 k-point, spin-polarised): 12 s on 4 vCPUs (AMD EPYC).", "HSE06 single point with band energies (16 atoms, 45 k-points, bands at 4 k-points, spin-polarised): 52 s on 16 vCPUs (AMD EPYC).", "HSE06 single point, 2 runs (spin-polarised, cell with vacuum): 2.3 min (48 atoms, 6 k-points) and 2.6 min (64 atoms, 4 k-points) on 16 vCPUs (AMD EPYC).", "Together these used 15 vCPU-hours.", "These runs were for 3 cuts of its faces together."]}}